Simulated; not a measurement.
{"film": "amorphous In–Ga–Zn oxide (In:Ga:Zn = 2:1:2)", "defect": "one added F", "series": "Added F atoms in amorphous In–Ga–Zn oxide (In:Ga:Zn = 2:1:2), from site to site", "method": "Plane-wave PAW DFT in our DFT code, at the one k-point (¼, ¼, ¼) and at the film's own fixed lattice. r²SCAN found the structures, with the middle of a smooth cutoff at 330 eV in the searches and then at 540 eV. HSE06, DD-PBE0 and HISS are single points at those structures, at 510 eV. DD-PBE0 has 1/ε∞ = 0.265 of exact exchange, by the film's calculated ε∞, and HISS is a double range-separated hybrid. An even number of electrons was relaxed without spin, and then tested for a lower magnetic state in r²SCAN, but not in the hybrids. \"HSE06, relaxed\" is no single point, but has each structure converged again in HSE06. At each charge DFT relaxed starting structures about the site. Where a first round of those gave a form of the wanted sort, with an even number of electrons, a learned potential proposed more. The lowest form of that sort was taken, which needn't be the lowest in the cell. Where hops were searched, it then settled, step by step, into any lower minimum that it reaches with its charge kept, either over less than 0.2 eV or, if that minimum is no hop away, by a way no higher than its lowest hop. The film wasn't annealed about it. Only the ion F⁻ was searched, between the film's atoms or in the place of an O that it pushes out. The first starts lay within about 3.5 Å of the chosen O, and were followed wherever they relaxed to. A formation energy has the Fermi level at the same method's conduction edge, counts F from ½F₂ at rest, and has Kumagai and Oba's correction for a charge's images. The edges are from a 2×2×2 mesh through Γ. Electrons that spread over more than a quarter of the atoms are the band's, and give no value. Atoms' charges and spins, lengths and harmonic wavenumbers are r²SCAN's, the last with all but the defect's own atoms held. A free energy adds the ideal gases, those atoms' modes and an O₂'s spin states, less the chosen O's three modes for each O of the film that those atoms include or replace, and no other change in the film's vibrations or edges. To see whether the glass itself had relaxed, each of r²SCAN's forms was undone and relaxed, which can miss a gain. A form one hop away wasn't, and may include one. It's the end of a hop that was recorded, and others may end lower. In, Ga and Zn count as bonded to O, F or N within 2.65, 2.35 and 2.5 Å, and to Cl within 0.35 more. Two anions are bonded within 2.1 Å, or 2.3 with Cl. A metal's count of O leaves out an added O₂. Its bond to O is broken or made if it passes that length by 0.15 Å on both sides. Coordinates are in Å from the middle of the defect's anions, or from the O that has most of a lone hole, as are a form's distances to the chosen site and to other forms. The film's change leaves out any atom that is added or taken out, with its bonds.", "film's_making": "The film is modelled by 7 cubic, periodic and stoichiometric cells of 161 atoms, with no surface and no hydrogen of their own. A learned potential cooled each from a melt, at 10 K/ps from 1,900 to 700 K, at no pressure. 1 more of this film's cells was dropped for beginning to crystallise. r²SCAN relaxed the cells to zero pressure, though a cube keeps a shear stress of about 1 GPa, and aged them: it put a vacancy (neutral, and +2) or a proton at each O, or a hydride beside each metal atom, relaxed, undid that and relaxed again, and kept any form that was over 0.04 eV lower with no O–O or metal–metal bond. A wider search can still find lower ones. A sputtered or ALD film isn't made so, and its structure may differ.", "known_errors": "At 30 sites of ten such defects in three compositions, r²SCAN's search was repeated with up to twice the starts and other random shakes. Of their 55 forms, 51 kept their energy within 0.05 eV. The other four differed by 0.3 to 0.5 eV (20 to 35% of r²SCAN's mean gap), two each way, so a search can miss a lower form. In cells four times as large, relaxed again in r²SCAN at the lower cutoff and with no new search, 55 formation energies moved by 0.13 eV, and 39 levels by 0.12 (root mean squares; both about 9% of that gap). Those of charged added O, of two holes and of two trapped electrons moved by up to 0.5. At the same structures, 16 r²SCAN levels differed in VASP by 0.04 eV, and 47 formation energies by 0.08 (root mean squares; 3 and 6% of that gap).", "lab_check": "No energy or level of this defect in an amorphous film was compared with a measurement, so those and their trends with composition are unchecked. In crystals, the enthalpies of making ZnF₂ and GaF₃ from their metals' oxides and F₂, with O₂ given off, were compared with measured ones, at 298 K and with r²SCAN's harmonic modes. HSE06's were 2.5% off (0.05 eV for each F; a root mean square), within our bar of 0.2 eV, r²SCAN's and DD-PBE0's 3%, and HISS's 6%. HSE06's gap of amorphous InGaZnO₄ is 21% under measured ones, and DD-PBE0's and HISS's are 8 to 9% over.", "cell": {"atoms": "In28 Ga14 Zn28 O91", "side_Å": 12.62, "film's_density_g/cm³": 6.03}, "site": "cell 3, site 116, an O that was chosen at random, apart from its cell's others", "cell's_gap_eV": {"r²SCAN": 1.2, "HSE06": 2.32, "DD-PBE0": 3.15, "HISS": 3.23, "HSE06, relaxed": 2.36}, "calculated_static_permittivity_in_the_correction": 13.2, "charges": [{"charge": "−1", "starting_structures": "45", "it_is": "a fluoride ion", "its_anions": [{"atom": "F", "its_metals_(and_how_many_O_each_has)": "Zn at 1.95 Å (4 O), In at 2.09 Å (5 O)", "Bader_charge_e": -0.78}], "from_the_chosen_site_Å": 4.19, "film's_change": {"furthest_move": "O by 0.89 Å", "move_over_0.5_Å": "1 O and 1 Zn", "bonds_broken": "2 Zn–O", "bonds_made": "2 In–O"}, "atoms_within_3.5_Å_xyz": "F 0.00 0.00 0.00; Zn 1.42 0.22 -1.33; In 0.08 0.40 2.05; O -0.39 1.42 -1.92; O 0.09 -1.86 1.69; O 1.79 -1.79 -0.59; In -0.48 -2.62 -0.36; O -2.75 0.55 0.22; O -0.50 2.52 1.15; In -2.30 0.33 -1.77; O -1.41 -1.66 -1.97; Zn -0.82 2.83 -0.69; O 2.19 1.01 1.98; O -1.81 0.78 2.87", "its_own_atoms'_wavenumbers_cm⁻¹": [468, 296, 210], "formation_energy_eV": {"r²SCAN": -2.51, "HSE06": -2.46, "DD-PBE0": -2.87, "HISS": -3.23, "HSE06, relaxed": -2.5}, "of_which_the_images'_correction_in_r²SCAN_eV": 0.1, "to_add_for_a_free_energy_eV": {"against": "1 bar of F₂", "100 °C": 0.34}}], "note_on_the_runs": "A run of rough relaxations has up to four, with the time of all and the steps of the longest.", "run_times": ["rough r²SCAN relaxations of a search, in our DFT code, 13 runs (161 to 162 atoms): 77 to 1,456 s each on 4 vCPUs (AMD EPYC, Intel Xeon).", "relaxations with a learned potential, and not DFT (162 atoms): 7 s on one shared H100.", "r²SCAN relaxation and single point, in our DFT code, 2 runs (161 to 162 atoms): 226 to 232 s each on 8 vCPUs (AMD EPYC).", "single points in HSE06, DD-PBE0, HISS, with the search for lower states, in our DFT code (162 atoms): 71 s on one H100.", "HSE06 relaxation and single point, in our DFT code (162 atoms): 25 s on one H100.", "r²SCAN force constants by finite differences, in our DFT code, 2 runs (161 to 162 atoms): 163 to 203 s each on 8 vCPUs (AMD EPYC).", "the molecule F₂ in each method, with its modes, in our DFT code (2 atoms): 199 s on 8 vCPUs (AMD EPYC).", "rough r²SCAN relaxations of a search, in our DFT code (161 atoms): 42 s on 8 vCPUs (AMD EPYC).", "single points in HSE06, DD-PBE0, HISS, with the search for lower states, in our DFT code (161 atoms): 58 s on one H200.", "HSE06 relaxation and single point, in our DFT code (161 atoms): 19 s on one H200.", "single points in r²SCAN, HSE06, DD-PBE0, HISS, with the search for lower states, in our DFT code (161 atoms): 119 s on one H200.", "single points in HSE06, with the search for lower states, in our DFT code (161 atoms): 34 s on one H200."]}